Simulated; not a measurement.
{"formula": "Ba2Ca2P2O", "space_group": "I4/mmm", "property": "refractive index and optical absorption", "method": {"name": "r²SCAN+rVV10 by independent particles, moved to HSE06's gap, without excitons, local fields, phonons or spin–orbit coupling", "program": "dft", "known_error": "In our tests on 54 crystals with direct gaps over 1.2 eV, it missed the refractive index measured below the gap by 3% on average, while Abbe numbers were about a quarter too high, and absorption near the edge was often only half the measured."}, "notes": ["The onsets share the error of HSE06's gap. In our tests on 150 semiconductors to which it gave 1 to 4 eV, HSE06 missed the measured gap by 0.3 eV on average, and was up to about 1 eV too narrow in ionic ones.", "Coordinates of k are in the reciprocal axes of the conventional cell."], "caution": "Some of these results are doubtful; see the notes after them.", "structure": {"cell": {"a": 4.629, "c": 16.609}, "sites": [["Ba", "4e", 0, 0, 0.1706], ["Ca", "4c", 0, 0.5, 0], ["P", "4e", 0, 0, 0.3759], ["O", "2a", 0, 0, 0]], "relaxed_in": "r²SCAN+rVV10", "starting_structure": "a calculated one, made by putting other elements into a structure from the Materials Project or the Crystallography Open Database and relaxing it with the learned potential PET-OMat"}, "values": {"refractive_index_at_long_wavelengths": 2.65, "electronic_permittivity": 7.03, "refractive_index_at_589_nm": 2.82, "birefringence_at_long_wavelengths": 0.192, "birefringence_at_589_nm": 0.004, "abbe_number": null, "onset_of_direct_absorption_at_1_per_μm_eV": 1.16, "onset_above_band_gap_eV": 0.02, "onset_of_direct_absorption_at_10_per_μm_eV": 2.81, "direct_absorption_at_589_nm_per_μm": 5.3, "efficiency_of_an_ideal_solar_cell_0.5_μm_thick_by_direct_absorption_percent": 32.0}, "ground_state": {"method": "r²SCAN+rVV10", "program": "dft", "energy_above_hull_meV_per_atom": 0, "magnetic_order": "none"}, "notes_on_the_results": {"notes": ["Every transition is moved up by 0.39 eV, which makes the least direct gap 1.14 eV, as in HSE06. That is also its band gap.", "The transition across r²SCAN+rVV10's least direct gap, at the zone-boundary point k = (0, 0, 1), is allowed: its Kane energy 2|p|²/m is 2.10 eV, as a mean over polarisations (3.2 across c and 0.00 along c). That is summed over the 2 transitions within about 0.03 eV of the lowest.", "Some polarisation reaches 1 per μm at 1.15 eV, and at 1.87 eV all of them do, a spread of 0.72 eV. By axis, it is first reached at 1.15 eV across c and 1.87 eV along c.", "Up to 8 eV, the mean ε₂, smoothed, has peaks of 7.5 at 3.4 eV and 8.2 at 5.5 eV.", "Light of 589 nm lies above the direct gap, so the index there is the real part of a complex one, which we haven't tested and which can change fast with the wavelength. The mean index rises by 0.2320 from 656 to 486 nm, for an Abbe number of 7.9, which doesn't count, since the crystal absorbs at or near those wavelengths.", "Sunlight (AM1.5G) offers 42.7 mA/cm² above the band gap of 1.14 eV, of which a film 500 nm thick on a mirror, with no reflection at its front, absorbs 40.9. With only the radiative loss of a perfect absorber with that gap, a film's efficiency would be 32.0%.", "The remaining notes are on the crystal's structure and ground state.", "At its size, the gap in r²SCAN+rVV10 is typically 20 to 40% too narrow, by our tests, and can be under half the real one."]}, "run_times": {"this_property": ["HSE06 single point with band energies (7 atoms, 147 k-points, bands at 1 k-point): 23 s on 16 vCPUs (AMD EPYC).", "r²SCAN+rVV10 single point with independent-particle optics, 2 runs (7 atoms, 243 k-points): 17 s (1 k-point for the optics, 32 empty bands) and 88 s (53 empty bands) on 4 vCPUs (AMD EPYC).", "Together these used 13 vCPU-minutes."]}}